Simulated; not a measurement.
{"material": "amorphous SiO₂/largely crystalline HfO₂ with an oxide layer of Sr", "family": "dipole layers between amorphous silica and largely crystalline hafnia", "design": {"dopant": "Sr", "codopant": null, "share": 50}, "added_cations_1e14_per_cm2": {"Sr": 7.26}, "method": "Learned potentials made this structure. NEP89 quenched the two films, and PET-MAD relaxed them, and then, with every mass set to 25 u, melted the middle of the stack at 5000 K, held it at 3200 K for 4.5 ps, cooled it to 1400 K in 9 ps and then to 100 K, and relaxed it. r²SCAN at 500 eV (PAW, Γ point, dipole correction) then relaxed it for up to 12 steps, towards 0.12 eV/Å. Atoms tagged 0 stayed where the potentials put them, and those tagged 2 moved as one body. The undoped stacks' and crystalline oxides' values were calculated beforehand in the DFT code, with the same PAW files. A threshold shift is the vacuum step of a blank, which is the same stack with a layer of HfO₂, less this stack's.", "check_against_measurements": "This method missed its check: for six elements, differences between mean shifts were 0.32 V off, where 0.25 was allowed and predicting no change gives 0.44. That supports a large change's direction, and not its size. The other quantities are unchecked. Measured with Sr alone, in other stacks: the most negative of five caps of unknown dose (Kirsch et al., Applied Physics Letters, 2008), whose shifts were 0.25 to 0.6 V in size (Sivasubramani et al., VLSI Symposium 2007).", "limits": "There is no silicon channel, gate metal or fixed charge, and the layer was put at the interface by hand. The potentials have no explicit long-range electrostatics. PET-MAD's energies favour large dipoles more than r²SCAN's do, so it probably exaggerates differences between layers. The slab's free faces can set its gap. The melt's height is fixed by an assumed volume for each oxide, which the added thickness mostly repeats.", "note": "This is one small glass. Its step scatters from glass to glass by 0.6 to 1.2 V, depending on the layer, so only the mean of many is a prediction. A state's shares are as the DFT code divides it among the atoms, and another division would give other shares.", "zero_of_the_shifts": "The blank only adds HfO₂ to HfO₂, which should shift nothing, yet its vacuum step lies 0.26 ± 0.05 V from that of the stack with no layer, for an unknown cause. So the zero of these shifts is unsure by about that much, and those from the blank were mostly more negative than the measured ones.", "threshold_shift_of_all_cells_V": {"mean": -1.185, "standard_error": 0.085, "cells": 127, "mean_from_the_stack_with_no_layer": -0.909}, "r2SCAN": {"vacuum_step_hafnia_less_silica_eV": -0.012, "slab_gap_eV": 4.222, "highest_filled_state_shares": {"O": 0.95, "Si": 0.0, "Hf": 0.05, "Sr": 0.0}, "lowest_empty_state_shares": {"O": 0.65, "Si": 0.15, "Hf": 0.03, "Sr": 0.17}, "threshold_shift_V": -0.762, "largest_force_left_eV_per_angstrom": 0.499, "dopants": {"Sr": {"effective_coordination_number": 4.93, "oxygen_bond_angstrom": 2.507, "share_of_its_oxygens_on_Si": 0.57, "share_of_its_oxygens_on_Hf": 0.54}}, "Si_O_Si_bridges": 42, "oxygens_on_one_Si": 12, "O_O_bonds": 0}, "structure_from_the_learned_potentials": {"cell_angstrom": [10.5, 10.5, 29.0], "elements": "O O O O O O Si O O O O Si O Si O O O O O O Si Si O O O Si O O Si Si O O Si O O O Si Si O O O Si O Si O Si O O O O O Si Si Si O O Si Si O Si O Si O Si O O O Si O O O Si O O O Hf O O O Hf Hf Hf O O O Hf Hf O O O O O O O O O O O Hf O O Hf O Hf O Hf O O Hf Hf O O Hf O O Hf Hf Hf O O O O O Hf Hf Hf O O O O O O Hf O O O Hf Hf O O Hf Hf O O O Sr Sr O O O Sr O O Sr Sr Sr O O Sr Sr", "tags": "1000110101101101010001000110101111010011010010111001100011011011001000101211222212112122121222211111122121122121211221122221211112122112111222121111111111111111", "positions_angstrom": [[9.974, 8.362, 12.266], [0.661, 9.747, 8.107], [6.392, 0.08, 5.842], [7.056, 6.276, 7.732], [6.967, 2.207, 11.885], [6.493, 4.604, 9.677], [3.548, 4.322, 8.354], [9.129, 0.669, 12.618], [1.014, 5.761, 5.484], [1.067, 9.537, 10.564], [2.437, 5.718, 14.263], [2.032, 4.522, 5.783], [6.859, 7.344, 13.262], [7.479, 9.191, 9.695], [0.21, 8.219, 5.989], [9.025, 2.383, 9.478], [8.786, 9.761, 6.832], [3.868, 5.273, 9.62], [6.623, 9.384, 8.256], [3.448, 2.837, 9.001], [7.683, 5.137, 8.662], [2.447, 5.073, 15.703], [4.848, 4.446, 7.384], [6.923, 8.059, 5.906], [3.56, 4.6, 5.131], [10.375, 5.778, 9.354], [4.806, 3.558, 11.447], [0.083, 6.417, 7.895], [1.451, 0.01, 9.301], [8.781, 2.547, 7.856], [7.53, 0.146, 10.396], [4.605, 1.114, 12.763], [7.72, 0.755, 11.896], [5.384, 6.126, 11.588], [0.452, 0.403, 5.728], [0.05, 2.999, 11.74], [10.4, 6.648, 6.285], [6.131, 1.59, 6.409], [0.472, 4.276, 9.518], [6.789, 10.308, 12.867], [1.228, 3.154, 5.334], [2.214, 1.907, 16.294], [7.602, 1.926, 6.968], [0.953, 1.858, 6.295], [0.464, 6.891, 10.402], [5.069, 4.354, 5.778], [8.78, 5.709, 9.729], [6.691, 8.111, 10.602], [5.812, 3.338, 13.863], [2.431, 1.623, 6.904], [10.278, 2.245, 7.349], [10.489, 2.816, 10.172], [5.205, 10.097, 13.259], [3.51, 1.493, 8.097], [5.62, 2.829, 5.457], [5.017, 1.381, 7.563], [5.934, 7.649, 11.977], [5.476, 2.519, 12.53], [8.871, 6.285, 5.799], [5.138, 4.89, 10.572], [0.971, 1.503, 9.783], [7.275, 6.494, 6.14], [9.286, 4.507, 17.781], [10.312, 8.413, 10.728], [2.263, 4.556, 7.395], [8.531, 4.134, 7.724], [4.791, 8.803, 12.284], [10.399, 9.663, 6.661], [6.222, 5.468, 5.385], [3.064, 0.186, 8.906], [9.066, 8.698, 9.677], [7.186, 9.444, 6.721], [10.084, 7.618, 15.045], [4.048, 10.227, 23.857], [4.146, 9.268, 19.973], [9.393, 7.998, 19.795], [9.285, 2.581, 21.855], [7.545, 7.787, 23.811], [7.551, 10.23, 23.86], [5.796, 3.828, 23.439], [5.864, 2.837, 19.709], [7.547, 1.17, 22.334], [9.085, 1.562, 18.06], [5.728, 9.445, 17.956], [4.046, 2.534, 23.806], [9.459, 6.125, 16.042], [4.051, 6.415, 22.333], [9.298, 0.051, 22.046], [2.545, 3.386, 15.63], [4.045, 4.978, 23.865], [0.447, 9.168, 19.572], [2.291, 2.574, 21.854], [0.551, 4.974, 23.869], [9.293, 7.828, 21.854], [5.8, 0.052, 22.042], [0.96, 5.327, 16.445], [7.473, 6.116, 16.396], [5.696, 6.787, 18.268], [2.141, 2.726, 19.713], [7.579, 6.665, 20.11], [1.484, 1.935, 17.756], [5.8, 9.08, 23.432], [5.794, 2.578, 21.851], [4.012, 5.444, 18.672], [7.546, 4.979, 23.869], [9.3, 2.64, 19.736], [7.511, 1.382, 20.194], [0.541, 2.532, 23.81], [9.295, 3.829, 23.444], [5.824, 8.146, 19.713], [5.799, 5.299, 22.049], [3.871, 1.41, 19.909], [7.548, 6.418, 22.339], [4.119, 6.74, 20.253], [3.652, 1.229, 16.559], [2.302, 9.076, 23.432], [0.552, 6.412, 22.337], [7.491, 0.212, 18.161], [9.353, 4.801, 14.531], [2.307, 7.824, 21.847], [7.54, 2.536, 23.812], [4.055, 7.785, 23.805], [9.299, 5.302, 22.057], [2.322, 8.295, 19.686], [4.048, 1.166, 22.332], [0.665, 5.451, 18.583], [2.559, 9.513, 18.005], [7.747, 9.19, 19.514], [7.631, 3.912, 19.787], [0.556, 7.783, 23.804], [5.91, 1.57, 18.062], [2.299, 5.296, 22.047], [9.299, 9.081, 23.437], [0.535, 1.48, 20.256], [0.486, 6.639, 20.263], [0.549, 10.223, 23.862], [7.443, 5.474, 18.392], [4.146, 0.14, 18.305], [4.132, 3.908, 20.036], [2.296, 0.048, 22.043], [0.547, 1.164, 22.336], [2.297, 3.828, 23.439], [2.315, 6.781, 18.416], [5.8, 7.827, 21.847], [5.052, 9.707, 14.767], [8.515, 9.142, 14.173], [0.315, 10.092, 17.281], [5.791, 4.276, 18.132], [9.612, 7.001, 18.05], [0.388, 3.947, 19.893], [5.131, 3.117, 16.099], [2.346, 4.268, 18.401], [1.13, 1.205, 15.288], [0.927, 0.994, 12.694], [0.537, 6.249, 13.112], [9.785, 2.82, 16.06], [8.341, 10.043, 16.539], [3.836, 5.478, 16.497], [5.409, 7.607, 15.947], [7.513, 4.905, 13.046]]}, "structure_after_r2SCAN": {"cell_angstrom": [10.5, 10.5, 29.0], "elements": "O O O O O O Si O O O O Si O Si O O O O O O Si Si O O O Si O O Si Si O O Si O O O Si Si O O O Si O Si O Si O O O O O Si Si Si O O Si Si O Si O Si O Si O O O Si O O O Si O O O Hf O O O Hf Hf Hf O O O Hf Hf O O O O O O O O O O O Hf O O Hf O Hf O Hf O O Hf Hf O O Hf O O Hf Hf Hf O O O O O Hf Hf Hf O O O O O O Hf O O O Hf Hf O O Hf Hf O O O Sr Sr O O O Sr O O Sr Sr Sr O O Sr Sr", "tags": "1000110101101101010001000110101111010011010010111001100011011011001000101211222212112122121222211111122121122121211221122221211112122112111222121111111111111111", "positions_angstrom": [[9.86, 8.478, 12.198], [0.661, 9.747, 8.107], [6.392, 0.08, 5.842], [7.056, 6.276, 7.732], [6.686, 2.149, 11.714], [6.462, 4.614, 9.64], [3.548, 4.322, 8.354], [8.787, 0.801, 12.862], [1.014, 5.761, 5.484], [1.058, 9.529, 10.548], [1.64, 5.033, 13.94], [2.032, 4.522, 5.783], [6.47, 7.519, 13.282], [7.514, 9.172, 9.677], [0.21, 8.219, 5.989], [9.003, 2.353, 9.461], [8.786, 9.761, 6.832], [3.836, 5.321, 9.568], [6.623, 9.384, 8.256], [3.448, 2.837, 9.001], [7.683, 5.137, 8.662], [1.62, 4.406, 15.375], [4.848, 4.446, 7.384], [6.923, 8.059, 5.906], [3.56, 4.6, 5.131], [10.369, 5.768, 9.347], [4.707, 3.689, 11.458], [0.083, 6.417, 7.895], [1.455, 0.005, 9.3], [8.781, 2.547, 7.856], [7.59, 0.083, 10.451], [4.274, 1.017, 12.245], [7.495, 0.759, 11.932], [5.287, 6.187, 11.504], [0.452, 0.403, 5.728], [-0.02, 2.912, 11.724], [10.4, 6.648, 6.285], [6.131, 1.59, 6.409], [0.444, 4.258, 9.529], [6.486, 10.309, 12.826], [1.228, 3.154, 5.334], [1.329, 1.296, 16.098], [7.602, 1.926, 6.968], [0.953, 1.858, 6.295], [0.432, 6.882, 10.4], [5.069, 4.354, 5.778], [8.778, 5.705, 9.717], [6.754, 8.074, 10.579], [5.334, 2.828, 13.874], [2.431, 1.623, 6.904], [10.278, 2.245, 7.349], [10.461, 2.781, 10.161], [4.844, 10.084, 12.936], [3.51, 1.493, 8.097], [5.62, 2.829, 5.457], [5.017, 1.381, 7.563], [5.789, 7.72, 11.842], [5.196, 2.386, 12.337], [8.871, 6.285, 5.799], [5.112, 4.936, 10.508], [0.954, 1.496, 9.738], [7.275, 6.494, 6.14], [8.492, 3.978, 17.497], [10.3, 8.408, 10.695], [2.263, 4.556, 7.395], [8.531, 4.134, 7.724], [4.589, 8.827, 11.881], [10.399, 9.663, 6.661], [6.222, 5.468, 5.385], [3.064, 0.186, 8.906], [9.088, 8.674, 9.583], [7.186, 9.444, 6.721], [9.401, 7.082, 14.705], [3.224, 9.693, 23.574], [3.321, 8.719, 19.73], [8.562, 7.453, 19.54], [8.46, 2.047, 21.573], [6.72, 7.253, 23.529], [6.726, 9.696, 23.577], [4.971, 3.294, 23.157], [5.07, 2.381, 19.449], [6.723, 0.636, 22.052], [8.189, 1.141, 17.73], [4.916, 9.002, 17.772], [3.222, 2.0, 23.524], [8.789, 5.653, 15.774], [3.226, 5.88, 22.051], [8.473, -0.484, 21.763], [1.602, 2.703, 15.269], [3.221, 4.444, 23.582], [-0.371, 8.612, 19.417], [1.466, 2.04, 21.572], [-0.274, 4.44, 23.587], [8.468, 7.294, 21.571], [4.975, -0.483, 21.76], [0.193, 4.769, 16.159], [6.743, 5.661, 16.024], [4.925, 6.324, 17.896], [1.318, 2.224, 19.468], [6.756, 6.143, 19.81], [0.689, 1.424, 17.581], [4.976, 8.546, 23.149], [4.969, 2.044, 21.569], [3.228, 4.924, 18.311], [6.721, 4.445, 23.586], [8.489, 2.185, 19.438], [6.715, 0.884, 19.904], [-0.284, 1.998, 23.527], [8.47, 3.295, 23.161], [5.0, 7.6, 19.428], [4.975, 4.765, 21.767], [3.018, 0.894, 19.709], [6.723, 5.884, 22.057], [3.334, 6.196, 19.935], [2.767, 0.62, 16.352], [1.477, 8.542, 23.15], [-0.273, 5.878, 22.054], [6.646, -0.227, 18.004], [8.571, 4.369, 14.281], [1.482, 7.289, 21.565], [6.716, 2.002, 23.53], [3.23, 7.251, 23.522], [8.474, 4.768, 21.774], [1.508, 7.714, 19.427], [3.223, 0.631, 22.049], [-0.131, 4.914, 18.316], [1.698, 8.996, 17.813], [6.955, 8.684, 19.259], [6.825, 3.451, 19.519], [-0.268, 7.248, 23.521], [5.038, 1.077, 17.851], [1.475, 4.762, 21.764], [8.474, 8.547, 23.154], [-0.325, 0.952, 19.946], [-0.31, 6.105, 19.976], [-0.276, 9.689, 23.58], [6.646, 4.981, 18.067], [3.277, -0.383, 18.144], [3.355, 3.414, 19.711], [1.471, -0.486, 21.761], [-0.278, 0.63, 22.054], [1.472, 3.294, 23.157], [1.514, 6.251, 18.097], [4.976, 7.293, 21.565], [4.419, 9.754, 14.4], [8.354, 9.022, 14.049], [-0.52, 9.743, 17.338], [5.031, 3.77, 17.809], [8.808, 6.475, 17.775], [-0.425, 3.445, 19.664], [4.254, 2.446, 15.89], [1.529, 3.747, 18.164], [0.217, 0.531, 15.182], [0.646, 0.827, 12.725], [-0.207, 5.674, 12.794], [8.824, 2.287, 15.533], [7.425, 9.481, 16.349], [3.002, 4.679, 16.2], [5.192, 7.804, 15.724], [6.326, 5.046, 13.728]]}, "run_times": ["melt and quench of 2 cells with the learned potential PET-MAD, 64 runs (160 atoms): 2,060 to 5,392 s each on 4 vCPUs (AMD EPYC, Intel Xeon).", "r²SCAN relaxation, 127 runs (160 atoms): 83 to 706 s each on 16 vCPUs (AMD EPYC, Intel Xeon).", "HSE06 single point, 4 runs (160 atoms): 406 to 810 s each on 16 vCPUs (AMD EPYC, Intel Xeon)."]}